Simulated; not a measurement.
{"formula": "BaFe3As3", "space_group": "P2_1/m", "property": "orbital make-up of the electronic states", "method": {"name": "r²SCAN, with Löwdin's projections of the states", "program": "our DFT code", "known_error": "In our tests on 61 crystals, our DFT code and VASP agreed within 0.05 eV on a centre and 1 point on a share nine times in ten, but another choice of orbitals often changes a share by 10 to 60% of itself, and typically moves a centre by 0.1 eV, or by 0.3 for an early metal's d and 0.7 for a metal's p."}, "notes": ["Our DFT code projects the states on free atoms' orbitals, made orthogonal by Löwdin's method, and our own script averages over energy, so counts and shares are approximate.", "A shell's centre is the mean energy of the middle 80% of its filled states, over all its element's atoms, and its marks are the means around their 10% and 90% points. Its count includes its share of the bonds, so a formally empty shell has one too.", "Energies are from the Fermi level, and states are counted down to −12 eV, or −17 for Ba 5p, As 4s and As 4p. A shell may have gaps between its marks, so its centre is a mean and needn't be a level. Weight in a distant band can pull a mark far out, and the centre too.", "Densities of states are of both spins, and are converged to about 5%, except beside narrow peaks and in dips. Those at the Fermi level are averaged over about 0.1 eV, so beside a steep edge they take in its tail.", "The rest of the states lies in shells that aren't named, such as most elements' outer s, or in no orbital, as between the atoms. Most metals' empty p shells aren't projected on, so their neighbours' counts and shares take in part of that weight.", "The empty d shell of Ba is projected on for the shares, and not for the counts.", "The d shell of Ba is wide enough to take in part of the neighbours' states, so its weight at the Fermi level can be too high.", "These states are calculated without spin–orbit coupling, which would split Ba 5p.", "The remaining notes are on the crystal's structure and ground state.", "r²SCAN puts the magnetic metals Cr, Fe and Co too low in energy beside many of their compounds, so one that has been made can seem unstable, most of all where that element is among its competing phases.", "r²SCAN can give a metal moments that are too large, or that the real one lacks, and can choose the wrong order."], "caution": "The crystal's structure or ground state is in some doubt; see the notes after the results.", "values": {"filled_shells": {"Ba 5p": {"electrons_per_atom": 6.0, "centre_eV": -13.88, "lower_mark_eV": -14.1, "upper_mark_eV": -13.0}, "Fe 3d": {"electrons_per_atom": 6.7, "centre_eV": -2.92, "lower_mark_eV": -4.9, "upper_mark_eV": -0.8}, "As 4s": {"electrons_per_atom": 1.8, "centre_eV": -11.19, "lower_mark_eV": -12.5, "upper_mark_eV": -7.0}, "As 4p": {"electrons_per_atom": 4.1, "centre_eV": -3.22, "lower_mark_eV": -5.4, "upper_mark_eV": -0.9}}, "states_at_the_fermi_level_per_eV_per_atom": 0.25, "mean_states_per_eV_per_atom_in_ranges_from_the_fermi_level": {"−1.5 to 0 eV": 0.64, "−0.3 to 0 eV": 0.35, "0 to 0.3 eV": 0.32, "0 to 1.5 eV": 0.76}, "shares_at_the_fermi_level_percent": {"Fe 3d": 42, "As 4p": 41, "Ba 5d": 10, "As 4s": 1, "the rest": 6}, "states_at_the_fermi_level_per_eV_per_atom_of_its_element": {"Ba 5d": 0.17, "Fe 3d": 0.25, "As 4s": 0.007, "As 4p": 0.24}}, "structure": {"cell": {"a": 8.745, "b": 4.277, "c": 8.906, "beta": 118.91}, "sites": [["Ba", "2e", 0.1732, 0.25, 0.3276], ["Fe", "2e", 0.3872, 0.25, 0.0283], ["Fe", "2e", 0.4641, 0.25, 0.7927], ["Fe", "2e", 0.7089, 0.25, 0.1658], ["As", "2e", 0.155, 0.25, 0.7198], ["As", "2e", 0.5698, 0.25, 0.3493], ["As", "2e", 0.7756, 0.25, 0.9407]], "relaxed_in": "r²SCAN", "starting_structure": "a calculated one from the Alexandria database"}, "ground_state": {"method": "r²SCAN", "program": "our DFT code", "energy_above_hull_meV_per_atom": 44, "magnetic_order": "ferromagnetic", "kind_of_order_is_decided_in_this_method": false}, "notes_on_the_results": {"notes": ["Within 1.5 eV of the Fermi level the density of states, per eV and atom and averaged over about 0.1 eV, is highest (1.17) at +1.25 eV. Within 1.5 eV of the Fermi level it is lowest (0.25) at the Fermi level.", "The remaining notes are on the crystal's structure and ground state.", "The crystal's relaxation began in space group P6_3/m with 14 atoms in the primitive cell, and didn't keep that symmetry.", "The magnetic order is undecided, since an order that lay near or below parallel spins in rougher runs has no final run on this structure."]}, "run_times": {"this_property": ["Our DFT code, r²SCAN single point with density of states, 2 runs (14 atoms, 200 k-points, 1,215-point k-mesh for the density of states, spin-polarised): 2.9 to 3.4 min each on 16 vCPUs (AMD EPYC).", "Of these, the runs added for the analysis of the shells (methods run: r²SCAN) used 46 vCPU-minutes.", "Of these, the runs added for the analysis of the Fermi level (methods run: r²SCAN) used 55 vCPU-minutes.", "A calculation may also rest on runs that weren't added for it."]}}